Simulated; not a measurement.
{"material": "amorphous Hf₀.₉P₀.₁O₂.₀₅ on monolayer MoS₂", "family": "amorphous insulators on monolayer channels", "design": {"channel": "MoS2", "host": "Hf", "guest": "P", "share": 0.1, "nitrogen": 0}, "what": "one periodic stack of amorphous Hf₀.₉P₀.₁O₂.₀₅ and monolayer MoS₂, with two interfaces", "formula": "Hf33Mo12H8O80P4S24", "method": "A stack is periodic, with one perfect trigonal prismatic sheet of 12 formula units between the two faces of a film of the insulator. The film was melted and quenched alone by the learned potential PET-MAD, with every mass set to 25 u, and four hydrogens on each face, which extra anions balance (two H₂O in an oxide). Restraints kept it within 21 Å, the anions apart, and each hydrogen on an anion near its face. That potential, with D3's dispersion, laid the sheet on the film and set the stack's height. Then r²SCAN+rVV10 relaxed its atoms for up to about eight steps at Γ, and r²SCAN at one other k-point lined up the sheet and the film's middle by the potentials at their atoms. The insulator's edges are medians over 6 cells of the glass alone, which PET-MAD quenched and r²SCAN relaxed. They are from PBE0 with 1/ε∞ of exact exchange, in one snapshot of PET-MAD's zero-point and 300 K vibrations. The sheet is cut from the 2H crystal, as r²SCAN+rVV10 relaxes that. Its edges are the free sheet's in HSE06, each moved as spin–orbit coupling moves r²SCAN's. The code is our DFT code, but for the crystal, the spin–orbit shifts and the glass's ε∞, which are VASP's.", "check_against_measurements": {"summary": "This method failed its check, against 20 barriers for holes by photoemission on MoS₂ and WS₂ of one or more layers. A change of insulator was 1.31 eV off (root mean square), where 0.5 was allowed and predicting no change gives 1.28. The values were 1.0 eV off, and the worst, one each of TiO₂ and ZnO, 2.5 eV. Three changes of channel on silica were 0.95 eV off, against 0.57. Six conduction edges by internal photoemission were from 0.4 eV too low to 1.4 eV too high. These figures are from before hydrogen was tethered to the anions in the melt. The channel's gap, which the barrier for electrons subtracts, is unchecked, as are the density, the permittivity and the bonds.", "properties": {}}, "caveats": ["The barriers rest on the dipoles of the film's faces, which the potential and the assumed amount of hydrogen set, and the standard errors leave that out. The potential feels no long-range field, and nothing keeps a film unpolarised. So a stack's barriers are for the film's middle, between faces whose own can differ by 2 eV. An insulator that is grown on a sheet may meet it quite differently, and its screening of the sheet's gap isn't included.", "A stack has a gap if r²SCAN gives it over 0.3 eV at its one k-point. The others are averaged in, and the mean is unsound if they are the majority.", "By our own rule, a cell is partly crystallised if its cations' strongest Bragg peak is over half a perfect crystal's. Glassy ones have 0.15 to 0.4 of it, and some lie between.", "The hybrid's gaps of these glasses can miss those of real films by about 2 eV either way. Silica's is 9.9 eV against a measured 8.9 (Afanas'ev and Stesmans, 2000).", "The quick quench leaves defects in some films, such as molecules of water, or silicon with under four anions."], "against_photoemission": "This very pair wasn't compared. In the check's HfO₂ on multilayer MoS₂, the barrier for holes is 0.19 eV above the median of 2 series of measurements (whose values span 0.2 eV). This design may miss by another amount.", "this_stack": {"electron_barrier_ev": 1.852, "hole_barrier_ev": 2.456, "r2scan_gap_at_one_k_point_ev": 2.142}, "mean_of_all_stacks": {"electron_barrier_ev": 2.424, "hole_barrier_ev": 1.885, "percent_with_a_gap": 100.0}, "partly_crystallised": false, "strongest_bragg_peak_of_the_cations": 0.237, "closest_pair_across_without_hydrogen": {"atoms": "S–O", "angstrom": 2.93}, "hydrogens_on_no_anion": 0, "oxygens_with_two_or_more_hydrogens": 0, "quench_ps": 14.1, "structure_from_learned_potential": {"lattice_angstrom": [[11.0, 0.0, 0.0], [-5.5, 9.526, 0.0], [0.0, 0.0, 25.302]], "sites_fractional": [["Mo", 0.156, 0.6503, 0.0543], ["S", 0.8234, 0.3177, 0.9929], ["S", 0.8218, 0.3176, 0.1158], ["Mo", 0.3216, 0.9832, 0.0533], ["S", 0.989, 0.6508, 0.9929], ["S", 0.9879, 0.6507, 0.1151], ["Mo", 0.1553, 0.151, 0.0545], ["S", 0.8217, 0.8178, 0.9929], ["S", 0.8225, 0.8184, 0.1157], ["Mo", 0.3217, 0.4834, 0.0552], ["S", 0.9895, 0.1517, 0.9932], ["S", 0.9891, 0.1511, 0.116], ["Mo", 0.4895, 0.8169, 0.0539], ["S", 0.1562, 0.4835, 0.9934], ["S", 0.1552, 0.4845, 0.1163], ["Mo", 0.4882, 0.317, 0.0543], ["S", 0.1547, 0.9847, 0.9925], ["S", 0.156, 0.9842, 0.1153], ["Mo", 0.6552, 0.6508, 0.0544], ["S", 0.3217, 0.3178, 0.9933], ["S", 0.3221, 0.3167, 0.1162], ["Mo", 0.823, 0.9849, 0.0543], ["S", 0.4871, 0.6477, 0.9935], ["S", 0.4891, 0.6514, 0.1161], ["Mo", 0.656, 0.1506, 0.054], ["S", 0.3224, 0.8162, 0.9923], ["S", 0.3238, 0.8186, 0.1149], ["Mo", 0.8216, 0.4835, 0.0541], ["S", 0.4893, 0.1511, 0.9924], ["S", 0.4875, 0.1486, 0.1147], ["Mo", 0.9886, 0.818, 0.0541], ["S", 0.6551, 0.4841, 0.9929], ["S", 0.6552, 0.484, 0.1156], ["Mo", 0.9894, 0.3174, 0.0547], ["S", 0.6567, 0.9846, 0.9928], ["S", 0.6559, 0.9844, 0.1155], ["O", 0.8254, 0.5088, 0.2848], ["O", 0.7835, 0.7932, 0.8112], ["O", 0.5533, 0.4709, 0.7315], ["Hf", 0.3837, 0.4265, 0.6772], ["P", 0.8904, 0.077, 0.6294], ["Hf", 0.9337, 0.5692, 0.3542], ["Hf", 0.6705, 0.9456, 0.4451], ["O", 0.1457, 0.6547, 0.3443], ["O", 0.582, 0.751, 0.5597], ["Hf", 0.5619, 0.7469, 0.6382], ["O", 0.992, 0.3747, 0.5187], ["O", 0.664, 0.6218, 0.4731], ["O", 0.9485, 0.0659, 0.7596], ["Hf", 0.3337, 0.715, 0.3906], ["O", 0.3696, 0.6074, 0.6761], ["Hf", 0.9362, 0.5888, 0.597], ["O", 0.1626, 0.0147, 0.7188], ["O", 0.6043, 0.0568, 0.7134], ["O", 0.9578, 0.5153, 0.4314], ["O", 0.3541, 0.321, 0.3318], ["Hf", 0.256, 0.3973, 0.376], ["O", 0.5688, 0.2871, 0.2224], ["O", 0.2196, 0.8105, 0.7399], ["Hf", 0.3534, 0.9855, 0.4806], ["O", 0.0028, 0.6443, 0.5224], ["O", 0.3266, 0.9798, 0.6421], ["O", 0.6373, 0.7888, 0.7177], ["Hf", 0.3447, 0.1446, 0.341], ["O", 0.716, 0.3424, 0.7078], ["O", 0.4178, 0.5981, 0.3587], ["Hf", 0.5185, 0.1508, 0.6697], ["O", 0.4855, 0.7491, 0.4519], ["O", 0.1753, 0.2093, 0.426], ["Hf", 0.5856, 0.1109, 0.7903], ["O", 0.2721, 0.0188, 0.2803], ["O", 0.6454, 0.9589, 0.8019], ["Hf", 0.8845, 0.1804, 0.3277], ["O", 0.9019, 0.1751, 0.6781], ["O", 0.374, 0.6755, 0.7843], ["Hf", 0.0862, 0.8232, 0.6822], ["Hf", 0.1296, 0.3557, 0.5695], ["Hf", 0.4799, 0.6094, 0.5076], ["O", 0.9017, 0.7742, 0.7272], ["O", 0.3824, 0.8682, 0.331], ["Hf", 0.4475, 0.3477, 0.7953], ["Hf", 0.7971, 0.5322, 0.4669], ["P", 0.8924, 0.759, 0.7906], ["O", 0.7252, 0.063, 0.5095], ["O", 0.0013, 0.0377, 0.6419], ["O", 0.1881, 0.3201, 0.6458], ["O", 0.833, 0.598, 0.794], ["O", 0.5182, 0.0056, 0.4386], ["Hf", 0.3439, 0.2625, 0.486], ["O", 0.1947, 0.7237, 0.6343], ["Hf", 0.5842, 0.3974, 0.5898], ["P", 0.1009, 0.0461, 0.4283], ["O", 0.9965, 0.7692, 0.3131], ["Hf", 0.2541, 0.9777, 0.7882], ["O", 0.2675, 0.5435, 0.5352], ["O", 0.1731, 0.7313, 0.2211], ["O", 0.4286, 0.1627, 0.5247], ["O", 0.3199, 0.8711, 0.5518], ["O", 0.4457, 0.2829, 0.6488], ["Hf", 0.5968, 0.5919, 0.3937], ["Hf", 0.6389, 0.2208, 0.4037], ["O", 0.5474, 0.7703, 0.8864], ["O", 0.2086, 0.5243, 0.4235], ["O", 0.7259, 0.3023, 0.474], ["O", 0.8758, 0.6823, 0.4048], ["Hf", 0.7845, 0.2476, 0.5408], ["O", 0.4096, 0.9809, 0.8266], ["O", 0.4951, 0.5185, 0.8307], ["O", 0.4109, 0.4441, 0.4389], ["Hf", 0.8851, 0.8479, 0.3548], ["O", 0.1912, 0.2486, 0.5317], ["O", 0.9193, 0.1639, 0.5799], ["O", 0.7426, 0.0955, 0.39], ["Hf", 0.757, 0.541, 0.7143], ["O", 0.4365, 0.1449, 0.7486], ["O", 0.5335, 0.5494, 0.6263], ["O", 0.4582, 0.8568, 0.6288], ["Hf", 0.5607, 0.7252, 0.8142], ["Hf", 0.251, 0.6442, 0.7271], ["O", 0.2825, 0.3098, 0.7443], ["O", 0.0794, 0.3245, 0.3376], ["O", 0.819, 0.2319, 0.7719], ["O", 0.6382, 0.2242, 0.6039], ["O", 0.6572, 0.4314, 0.4041], ["O", 0.9947, 0.7857, 0.6154], ["O", 0.743, 0.9544, 0.6368], ["O", 0.9529, 0.4109, 0.6181], ["Hf", 0.9162, 0.3734, 0.6967], ["P", 0.3257, 0.8557, 0.611], ["Hf", 0.7499, 0.9917, 0.7349], ["O", 0.7089, 0.6614, 0.322], ["Hf", 0.1013, 0.156, 0.7104], ["Hf", 0.1865, 0.8154, 0.2893], ["O", 0.543, 0.1814, 0.329], ["O", 0.136, 0.9983, 0.3756], ["O", 0.6038, 0.3007, 0.8239], ["Hf", 0.1159, 0.5743, 0.4831], ["O", 0.0406, 0.8502, 0.8131], ["O", 0.4707, 0.4249, 0.5359], ["O", 0.8991, 0.0102, 0.3178], ["O", 0.9662, 0.5881, 0.6921], ["O", 0.2465, 0.7778, 0.4501], ["O", 0.7632, 0.4595, 0.5469], ["O", 0.4089, 0.1569, 0.4208], ["O", 0.8126, 0.3341, 0.3537], ["O", 0.7016, 0.8083, 0.3952], ["O", 0.0947, 0.4519, 0.7352], ["O", 0.7499, 0.5425, 0.6353], ["O", 0.943, 0.9748, 0.4313], ["O", 0.8019, 0.2029, 0.2621], ["Hf", 0.7042, 0.307, 0.2768], ["O", 0.2799, 0.1584, 0.8305], ["O", 0.1752, 0.0174, 0.4747], ["H", 0.4666, 0.9561, 0.3237], ["H", 0.736, 0.606, 0.2994], ["H", 0.472, 0.2243, 0.2144], ["H", 0.0966, 0.6504, 0.205], ["H", 0.6876, 0.378, 0.8389], ["H", 0.5608, 0.8591, 0.8982], ["H", 0.8905, 0.2367, 0.7953], ["H", 0.2095, 0.154, 0.8542]]}, "structure_after_r2scan": {"lattice_angstrom": [[11.0, 0.0, 0.0], [-5.5, 9.526, 0.0], [0.0, 0.0, 25.302]], "sites_fractional": [["Mo", 0.1383, 0.6244, 0.0407], ["S", 0.8041, 0.2907, 0.9795], ["S", 0.8047, 0.2914, 0.1032], ["Mo", 0.3043, 0.9571, 0.0406], ["S", 0.9709, 0.624, 0.9792], ["S", 0.9717, 0.6248, 0.1025], ["Mo", 0.1376, 0.1238, 0.0408], ["S", 0.8038, 0.7909, 0.979], ["S", 0.8045, 0.7908, 0.1025], ["Mo", 0.3043, 0.4571, 0.0413], ["S", 0.971, 0.1244, 0.9792], ["S", 0.9712, 0.1241, 0.1027], ["Mo", 0.471, 0.7902, 0.0408], ["S", 0.1379, 0.4572, 0.9793], ["S", 0.1376, 0.4578, 0.1028], ["Mo", 0.4712, 0.2908, 0.0409], ["S", 0.1376, 0.9574, 0.9788], ["S", 0.1378, 0.9571, 0.1024], ["Mo", 0.6375, 0.6239, 0.0409], ["S", 0.3045, 0.2909, 0.9792], ["S", 0.3042, 0.29, 0.1028], ["Mo", 0.8046, 0.9576, 0.041], ["S", 0.4699, 0.6222, 0.9796], ["S", 0.4712, 0.6241, 0.1029], ["Mo", 0.6378, 0.1248, 0.0416], ["S", 0.3048, 0.7905, 0.9788], ["S", 0.305, 0.7911, 0.1023], ["Mo", 0.8043, 0.4574, 0.0411], ["S", 0.4717, 0.1245, 0.9792], ["S", 0.4697, 0.1234, 0.1027], ["Mo", 0.9709, 0.791, 0.0407], ["S", 0.6378, 0.4573, 0.9791], ["S", 0.6376, 0.4576, 0.1027], ["Mo", 0.971, 0.2909, 0.0411], ["S", 0.6382, 0.9594, 0.9801], ["S", 0.6376, 0.957, 0.1029], ["O", 0.8152, 0.507, 0.289], ["O", 0.7938, 0.8083, 0.8145], ["O", 0.5701, 0.4871, 0.7363], ["Hf", 0.3994, 0.4414, 0.6813], ["P", 0.9039, 0.0832, 0.634], ["Hf", 0.9266, 0.5687, 0.3576], ["Hf", 0.6679, 0.9455, 0.4489], ["O", 0.1384, 0.6515, 0.3463], ["O", 0.5742, 0.7561, 0.563], ["Hf", 0.5716, 0.7594, 0.6414], ["O", 0.9907, 0.3734, 0.5213], ["O", 0.6601, 0.6302, 0.4754], ["O", 0.9633, 0.0838, 0.7647], ["Hf", 0.3267, 0.713, 0.3922], ["O", 0.3795, 0.6197, 0.6766], ["Hf", 0.9553, 0.6015, 0.6031], ["O", 0.1783, 0.0355, 0.7252], ["O", 0.6219, 0.0736, 0.7171], ["O", 0.9501, 0.5238, 0.4377], ["O", 0.3509, 0.3195, 0.3365], ["Hf", 0.2522, 0.3944, 0.3808], ["O", 0.5669, 0.265, 0.2223], ["O", 0.2298, 0.825, 0.7457], ["Hf", 0.3489, 0.983, 0.485], ["O", 0.0438, 0.6631, 0.5346], ["O", 0.3358, 0.9948, 0.6468], ["O", 0.6421, 0.8007, 0.7246], ["Hf", 0.3389, 0.1421, 0.3458], ["O", 0.7275, 0.3514, 0.7134], ["O", 0.4124, 0.5963, 0.3613], ["Hf", 0.5332, 0.1654, 0.6736], ["O", 0.4835, 0.7461, 0.4532], ["O", 0.1736, 0.2106, 0.4324], ["Hf", 0.602, 0.1298, 0.7941], ["O", 0.2624, 0.0156, 0.2859], ["O", 0.6596, 0.9771, 0.8056], ["Hf", 0.881, 0.1816, 0.3322], ["O", 0.9097, 0.182, 0.6817], ["O", 0.381, 0.6853, 0.781], ["Hf", 0.1023, 0.8456, 0.6881], ["Hf", 0.1319, 0.362, 0.5748], ["Hf", 0.4754, 0.6107, 0.511], ["O", 0.9162, 0.7881, 0.7323], ["O", 0.3762, 0.8662, 0.3328], ["Hf", 0.4621, 0.3647, 0.8003], ["Hf", 0.779, 0.5298, 0.4682], ["P", 0.9053, 0.7754, 0.796], ["O", 0.7308, 0.0679, 0.5125], ["O", 0.0193, 0.0514, 0.6475], ["O", 0.2042, 0.3338, 0.6497], ["O", 0.8476, 0.6149, 0.8004], ["O", 0.5168, 0.0059, 0.4438], ["Hf", 0.3464, 0.2653, 0.4921], ["O", 0.2131, 0.7384, 0.6425], ["Hf", 0.6039, 0.4187, 0.595], ["P", 0.0973, 0.0474, 0.4343], ["O", 0.9923, 0.7688, 0.3168], ["Hf", 0.2693, 0.9929, 0.7938], ["O", 0.2665, 0.5441, 0.538], ["O", 0.1729, 0.7437, 0.2203], ["O", 0.426, 0.1598, 0.5284], ["O", 0.3329, 0.8804, 0.5578], ["O", 0.4637, 0.3002, 0.6533], ["Hf", 0.5905, 0.6002, 0.396], ["Hf", 0.6329, 0.2171, 0.4079], ["O", 0.5317, 0.7852, 0.8817], ["O", 0.2034, 0.5234, 0.4253], ["O", 0.7147, 0.3038, 0.4791], ["O", 0.8644, 0.6811, 0.4075], ["Hf", 0.7865, 0.2504, 0.5424], ["O", 0.4271, 0.9995, 0.8316], ["O", 0.505, 0.5345, 0.8341], ["O", 0.4065, 0.4465, 0.4443], ["Hf", 0.8855, 0.8521, 0.3586], ["O", 0.1979, 0.2556, 0.5384], ["O", 0.9262, 0.1674, 0.5844], ["O", 0.7386, 0.0962, 0.3943], ["Hf", 0.7732, 0.5512, 0.7209], ["O", 0.4511, 0.1581, 0.7523], ["O", 0.5526, 0.5661, 0.6308], ["O", 0.4767, 0.8814, 0.6356], ["Hf", 0.5659, 0.7367, 0.8124], ["Hf", 0.2522, 0.6528, 0.7258], ["O", 0.3, 0.3269, 0.7486], ["O", 0.0761, 0.3225, 0.3428], ["O", 0.8363, 0.2499, 0.7774], ["O", 0.6527, 0.2418, 0.607], ["O", 0.6454, 0.43, 0.4078], ["O", 0.0083, 0.7968, 0.6223], ["O", 0.7598, 0.9558, 0.6415], ["O", 0.9747, 0.4231, 0.6233], ["Hf", 0.9295, 0.3821, 0.7016], ["P", 0.3401, 0.8717, 0.6171], ["Hf", 0.7635, 0.0051, 0.7398], ["O", 0.705, 0.6671, 0.3249], ["Hf", 0.116, 0.1762, 0.7159], ["Hf", 0.1795, 0.8122, 0.2906], ["O", 0.5386, 0.1821, 0.3336], ["O", 0.1292, 0.9987, 0.381], ["O", 0.6205, 0.3202, 0.8277], ["Hf", 0.112, 0.5719, 0.486], ["O", 0.053, 0.8677, 0.8187], ["O", 0.4824, 0.4322, 0.5399], ["O", 0.8975, 0.013, 0.3218], ["O", 0.984, 0.5955, 0.7], ["O", 0.2469, 0.7774, 0.4528], ["O", 0.7818, 0.486, 0.5499], ["O", 0.4038, 0.1525, 0.425], ["O", 0.8087, 0.3358, 0.3588], ["O", 0.7009, 0.815, 0.3971], ["O", 0.1116, 0.4533, 0.7363], ["O", 0.7674, 0.5533, 0.6425], ["O", 0.9396, 0.9777, 0.4372], ["O", 0.8001, 0.2052, 0.2671], ["Hf", 0.6978, 0.3045, 0.2802], ["O", 0.2979, 0.1758, 0.836], ["O", 0.1709, 0.0158, 0.4799], ["H", 0.4606, 0.9531, 0.3244], ["H", 0.7291, 0.6115, 0.3013], ["H", 0.4768, 0.2038, 0.2066], ["H", 0.1066, 0.6832, 0.1945], ["H", 0.7028, 0.3965, 0.844], ["H", 0.5276, 0.8698, 0.8877], ["H", 0.9056, 0.2509, 0.8012], ["H", 0.236, 0.1724, 0.8636]]}, "definitions": "The barrier for holes is the channel's valence edge less the insulator's, and that for electrons is the insulator's conduction edge less the channel's. By our own rule, the glass's valence edge passes over one filled level for every 20 anions, which in oxides usually puts it 0.2 to 0.7 eV under the highest, and with nitrogen can put it further. Its conduction edge passes over up to as many empty levels that are spread over fewer than ten atoms.", "run_times": ["r²SCAN and HSE06 on the channel in our DFT code, 2 runs (3 to 12 atoms): 8 to 30 s each on 16 vCPUs (AMD EPYC, Intel Xeon).", "melt, quench and vibrations of the glass with PET-MAD, 6 runs (110 atoms): 2,249 to 2,726 s each on 4 vCPUs (AMD EPYC).", "r²SCAN relaxation of the glass in our DFT code, 6 runs (110 atoms): 255 to 842 s each on 16 vCPUs (AMD EPYC).", "levels of the glass in our DFT code, once with HSE06 and twice with dielectric-dependent PBE0, 6 runs (110 atoms): 584 to 987 s each on 16 vCPUs (AMD EPYC, Intel Xeon).", "melt and quench of the film with PET-MAD, 16 runs (125 atoms): 1,835 to 2,173 s each on 4 vCPUs (AMD EPYC).", "relaxation of the sheet on the film with PET-MAD and D3, 16 runs (161 atoms): 470 to 1,150 s each on 4 vCPUs (AMD EPYC).", "r²SCAN+rVV10 relaxation of the stack in our DFT code, 16 runs (161 atoms): 101 to 200 s each on 16 vCPUs (AMD EPYC, Intel Xeon)."]}